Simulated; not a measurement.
{"material": "amorphous Al₉₀Nb₁₀ oxide", "family": "optical oxide films and glasses", "design": {"base": "Al", "second": "Nb", "second_percent": 10, "third": null, "third_percent": 0, "fourth": null, "fourth_percent": 0}, "nominal_atomic_percent": {"Al": 34.62, "Nb": 3.85, "O": 61.54}, "method": "One cell of this glass, which learned potentials quenched from the melt and DFT then relaxed. One cell's values scatter about the glass's. Springs kept the hot anions from pairing. So fast a quench leaves more disorder than a real glass has, and the composition may really crystallise or unmix. VASP then calculated the cells in r²SCAN+rVV10 at one k-point, without spin. A cell counts as relaxed if no force is over 0.15 eV/Å. A learned potential proposes how the ions follow a strain or a field, and directions in which it slides are pinned. That can leave one cell's modulus a fifth too high. The moduli are Voigt's averages, an upper bound. Neighbours are counted within 1.32 times the cation's usual distance to its three nearest anions, and their means are over the cations. The mean bond length averages each kind of bond's median. The formation energy is from the elements' crystals and molecules, whose runs had their own cutoff and k-meshes, with no correction. The electrons' responses are plain r²SCAN's. The spectrum is of independent electrons on a finer mesh, with the empty bands raised by HSE06's shift. Tauc's line is fitted where α is 30,000 to 200,000 per cm, and no gap is given where it ends well below the cells' lowest transitions. The index is at 633 nm, from ε∞ in a finite field, with that spectrum's dispersion.", "check_against_measurements": {"summary": "Against measurements on dense films and bulk glasses of oxides and oxynitrides, this method's mean error, and its root-mean-square error in a change, were: density 1% low and 5% (45 cases); Young's modulus 18% low and 21% (29 cases); index 1% high and 3% (34 cases); dielectric constant κ 3% low and 37% (76 cases); Tauc gap 13% low and 23% (31 cases, and 1 with no value). Over amorphous materials of all sorts, they were 1% high and 2% for 50 bond lengths, and 1% high and 13% for 53 coordination numbers. No formation energy or thermal conductivity was compared.", "properties": {"density": {"bar": "met", "least_change_taken_as_resolved": "12%"}, "Young's modulus": {"bar": "missed, with an error in a change of 21% (23% among films), against a bar of 11% and 64% for predicting no change", "least_change_taken_as_resolved": "26%"}, "refractive index": {"bar": "missed, with an error in a change of 4.1% among films, against a bar of 3.5% and 19% for predicting no change", "least_change_taken_as_resolved": "7%"}, "dielectric constant κ": {"bar": "missed, with an error in a change of 37% (45% among films), against a bar of 15% and 90% for predicting no change", "least_change_taken_as_resolved": "57%"}, "Tauc gap": {"bar": "missed, with an error in a change of 23%, against a bar of 9% and 39% for predicting no change", "least_change_taken_as_resolved": "26%"}, "mean bond length": {"bar": "missed, with an error in a change of 2.7% among films, against a bar of 2% and 22% for predicting no change", "least_change_taken_as_resolved": "4%"}, "mean coordination number": {"bar": "missed, with an error in a change of 13% (15% among films), against a bar of 10% and 69% for predicting no change", "least_change_taken_as_resolved": "17%"}}}, "atoms_in_the_cell": {"Al": 34, "Nb": 4, "O": 61}, "density_g_per_cm3": 3.422, "youngs_modulus_gpa": 154.853, "mean_coordination": 4.579, "mean_bond_length_angstrom": 1.823, "formation_energy_ev_per_atom": -3.18, "bulk_modulus_gpa": 116.185, "shear_modulus_gpa": 60.591, "failures": [], "structure_from_the_learned_potential": {"cubic_cell_side_angstrom": 10.32, "positions_angstrom": {"Al": [[5.179, 6.233, 9.187], [8.561, 5.152, 6.866], [8.247, 7.617, 1.621], [3.071, 9.9, 2.581], [9.385, 6.671, 4.229], [9.823, 9.883, 7.622], [6.609, 3.652, 0.199], [1.045, 0.956, 9.841], [3.124, 5.383, 2.079], [2.08, 6.216, 4.823], [5.581, 3.92, 7.309], [2.474, 7.624, 0.222], [8.165, 7.675, 8.632], [6.447, 6.495, 5.333], [10.07, 9.191, 0.679], [0.698, 9.1, 4.886], [5.353, 8.869, 9.415], [8.212, 2.926, 2.294], [0.372, 2.757, 7.396], [0.476, 5.93, 8.876], [6.221, 3.7, 4.032], [8.568, 0.142, 3.386], [9.491, 3.577, 4.479], [1.974, 8.13, 7.444], [0.629, 6.173, 1.62], [5.041, 8.264, 1.905], [2.104, 2.953, 5.407], [7.747, 9.032, 5.58], [5.793, 5.585, 2.116], [10.107, 3.557, 0.127], [5.985, 1.42, 5.163], [2.743, 5.107, 7.258], [6.738, 0.719, 0.733], [4.493, 2.352, 2.096]], "Nb": [[4.228, 8.941, 5.208], [1.123, 1.914, 2.493], [3.742, 0.954, 7.689], [7.928, 1.949, 8.114]], "O": [[7.923, 7.372, 4.88], [7.096, 0.06, 4.575], [9.896, 3.527, 2.734], [10.071, 1.152, 3.492], [6.696, 3.457, 8.681], [3.334, 9.093, 6.942], [5.892, 9.45, 0.706], [5.126, 10.281, 8.493], [5.659, 2.152, 0.703], [6.421, 7.51, 8.815], [8.395, 3.236, 0.458], [2.054, 1.977, 6.874], [9.324, 6.455, 2.478], [4.482, 0.588, 5.728], [10.211, 5.316, 0.118], [2.28, 2.59, 3.759], [8.335, 8.929, 7.345], [9.326, 9.475, 4.771], [9.545, 1.213, 7.182], [9.013, 3.619, 7.53], [5.944, 5.465, 4.034], [2.134, 9.712, 4.071], [0.778, 9.161, 6.686], [4.095, 7.585, 9.58], [4.674, 9.37, 3.308], [1.479, 7.435, 8.979], [3.479, 7.339, 4.732], [0.001, 9.874, 9.306], [4.241, 4.087, 2.15], [8.75, 7.951, 10.262], [0.376, 3.156, 5.612], [2.287, 5.895, 0.652], [6.818, 5.447, 6.732], [0.627, 7.339, 4.626], [2.78, 4.57, 5.565], [1.284, 4.528, 8.085], [7.884, 2.965, 4.179], [4.416, 5.259, 7.9], [5.874, 8.166, 5.802], [2.043, 6.6, 6.651], [1.705, 5.612, 3.112], [4.341, 6.632, 2.19], [0.763, 0.359, 1.178], [8.877, 9.196, 2.098], [7.673, 0.79, 9.543], [4.389, 2.636, 7.85], [5.818, 5.263, 0.177], [9.237, 6.36, 7.997], [3.147, 1.202, 1.955], [6.884, 1.327, 6.825], [3.329, 8.795, 1.272], [9.205, 5.196, 5.184], [5.45, 2.124, 3.551], [6.613, 7.248, 1.981], [0.16, 2.347, 9.175], [5.728, 3.242, 5.693], [7.775, 1.189, 2.099], [1.247, 2.973, 0.953], [0.869, 7.894, 1.143], [6.84, 4.094, 2.162], [2.559, 0.605, 9.106]]}}, "structure_relaxed_by_dft": {"cubic_cell_side_angstrom": 10.32, "positions_angstrom": {"Al": [[5.177, 6.233, 9.18], [8.562, 5.154, 6.864], [8.248, 7.62, 1.621], [3.074, 9.891, 2.589], [9.394, 6.672, 4.234], [9.824, 9.881, 7.619], [6.602, 3.651, 0.195], [1.044, 0.958, 9.843], [3.12, 5.374, 2.076], [2.083, 6.216, 4.828], [5.579, 3.921, 7.305], [2.473, 7.629, 0.226], [8.158, 7.676, 8.632], [6.443, 6.504, 5.331], [10.066, 9.196, 0.674], [0.7, 9.106, 4.889], [5.349, 8.868, 9.416], [8.209, 2.933, 2.29], [0.372, 2.757, 7.396], [0.468, 5.938, 8.876], [6.218, 3.705, 4.03], [8.576, 0.149, 3.389], [9.498, 3.573, 4.477], [1.971, 8.127, 7.452], [0.627, 6.177, 1.617], [5.042, 8.257, 1.904], [2.11, 2.945, 5.406], [7.746, 9.033, 5.577], [5.792, 5.589, 2.112], [10.106, 3.565, 0.121], [5.982, 1.421, 5.165], [2.738, 5.105, 7.261], [6.745, 0.713, 0.739], [4.488, 2.345, 2.101]], "Nb": [[4.224, 8.942, 5.212], [1.123, 1.93, 2.489], [3.745, 0.954, 7.694], [7.93, 1.947, 8.119]], "O": [[7.929, 7.368, 4.883], [7.105, 0.074, 4.577], [9.901, 3.515, 2.726], [10.083, 1.155, 3.507], [6.694, 3.454, 8.677], [3.335, 9.081, 6.948], [5.891, 9.448, 0.707], [5.131, 10.275, 8.485], [5.662, 2.146, 0.707], [6.417, 7.509, 8.815], [8.392, 3.242, 0.45], [2.054, 1.967, 6.873], [9.327, 6.46, 2.48], [4.473, 0.596, 5.727], [10.2, 5.323, 0.115], [2.294, 2.585, 3.759], [8.336, 8.927, 7.343], [9.327, 9.473, 4.765], [9.552, 1.212, 7.184], [9.009, 3.617, 7.526], [5.943, 5.47, 4.03], [2.152, 9.701, 4.087], [0.78, 9.159, 6.686], [4.09, 7.581, 9.581], [4.682, 9.363, 3.31], [1.472, 7.437, 8.986], [3.493, 7.327, 4.747], [0.004, 9.875, 9.305], [4.233, 4.077, 2.147], [8.747, 7.955, 10.26], [0.381, 3.146, 5.608], [2.275, 5.898, 0.658], [6.819, 5.449, 6.727], [0.634, 7.345, 4.628], [2.775, 4.567, 5.57], [1.273, 4.531, 8.084], [7.886, 2.987, 4.169], [4.411, 5.255, 7.898], [5.885, 8.181, 5.798], [2.039, 6.6, 6.654], [1.704, 5.612, 3.117], [4.334, 6.626, 2.181], [0.747, 0.372, 1.177], [8.874, 9.202, 2.094], [7.675, 0.788, 9.552], [4.395, 2.635, 7.854], [5.815, 5.261, 0.172], [9.233, 6.362, 7.998], [3.145, 1.192, 1.961], [6.88, 1.328, 6.829], [3.329, 8.793, 1.275], [9.226, 5.195, 5.189], [5.451, 2.124, 3.549], [6.615, 7.246, 1.982], [0.154, 2.347, 9.179], [5.734, 3.241, 5.692], [7.786, 1.196, 2.099], [1.25, 2.986, 0.946], [0.868, 7.904, 1.146], [6.834, 4.096, 2.157], [2.561, 0.608, 9.113]]}}, "run_times": ["melt and quench on the learned potential PET-MAD-S 1.6 (with VASP's single points, to correct its pressure), 6 runs (98 to 99 atoms): 4,561 to 5,351 s each on 4 vCPUs (AMD EPYC).", "r²SCAN+rVV10 relaxation in VASP, 6 runs (98 to 99 atoms): 218 to 415 s each on 16 vCPUs (AMD EPYC, Intel Xeon).", "r²SCAN response to a field in VASP, 4 runs (98 to 99 atoms): 583 to 1,264 s each on 16 vCPUs (AMD EPYC, Intel Xeon).", "r²SCAN+rVV10 force constants in VASP, 4 runs (98 to 99 atoms): 360 to 548 s each on 16 vCPUs (AMD EPYC, Intel Xeon).", "r²SCAN+rVV10 elastic constants in VASP, 6 runs (98 to 99 atoms): 562 to 898 s each on 16 vCPUs (AMD EPYC, Intel Xeon).", "HSE06 levels in VASP, 4 runs (98 to 99 atoms): 127 to 207 s each on 16 vCPUs (AMD EPYC, Intel Xeon).", "r²SCAN optical spectrum in VASP, 4 runs (98 to 99 atoms): 271 to 669 s each on 16 vCPUs (AMD EPYC, Intel Xeon)."]}